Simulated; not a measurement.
{"material": "amorphous Y₀.₈Ta₀.₂O₁.₇ on SiGe₃", "family": "amorphous insulators on silicon, germanium and other cubic channels", "design": {"channel": "SiGe3", "host": "Y", "guest": "Ta", "share": 0.2, "nitrogen": 0}, "what": "one periodic stack of amorphous Y₀.₈Ta₀.₂O₁.₇ and SiGe₃(001), with two interfaces", "formula": "Ta9Y35Ge64O91Si24", "method": "A stack is periodic, with two abrupt interfaces on SiGe₃(001), and has no native oxide, interlayer, hydrogen or fixed charge. The insulator has just enough extra anions to take the electrons of the faces' cut bonds. The channel is an unstrained, ordered cell of eight atoms, and not a random alloy. The insulator was melted and quenched between the faces by the learned potential PET-MAD, with every mass set to 25 u, under restraints that keep the channel whole, its back bonds free of anions, the anions apart and the film unpolarised. Then r²SCAN relaxed it for up to about eight steps at one k-point, with the channel's inner planes held, and lined up the two sides by the potentials at their atoms. The insulator's edges are medians over 6 cells of the glass alone, which PET-MAD quenched and r²SCAN relaxed. They are from PBE0 with 1/ε∞ of exact exchange, in one snapshot of PET-MAD's zero-point and 300 K vibrations. The channel's edges are HSE06's at r²SCAN's lattice, with the valence edge raised as spin–orbit coupling raises r²SCAN's. The code is our DFT code, but for the channel's lattice and spin–orbit shift and the glass's ε∞, which are VASP's.", "check_against_measurements": {"summary": "This method failed its check, against internal photoemission from one group on 12 channels and photoemission from seven groups on silicon. Between channels, a change in the insulator's conduction edge over the channel's valence edge was 0.68 eV off (root mean square), where 0.5 was allowed and predicting no change gives 0.70. A change of insulator was 0.69 eV off for electrons, against 0.64, and 0.87 for holes, against 0.92. Without silica, both were about twice as far off as predicting no change. Against internal photoemission, the conduction edges of insulators other than silica lay 0.5 eV too low on silicon, on average, and 0.5 eV too high on germanium. Barriers for holes were 0.7 eV too high on average, and Al₂O₃'s and HfO₂'s on silicon 0.9 to 2.3 eV too high. Nine of the alloy channels weren't compared, SiGe among them. The channel's gap, which the barrier for electrons subtracts, is unchecked, as are the density, the permittivity and the bonds.", "properties": {}}, "caveats": ["The potential feels no long-range field, and it sets where the ions near the interface end up, and so the interface's dipole. Melting eight pairs again in r²SCAN moved their mean barriers by up to 0.7 eV, and the standard errors leave that out.", "A stack has a gap if r²SCAN gives it over 0.3 eV at its one k-point. The others are averaged in, and the mean is unsound if they are the majority.", "By our own rule, a cell is partly crystallised if its cations' strongest Bragg peak is over half a perfect crystal's. Glassy ones have 0.15 to 0.4 of it, and some lie between.", "The hybrid's gaps of these glasses can miss those of real films by about 2 eV either way. Silica's is 9.9 eV against a measured 8.9 (Afanas'ev and Stesmans, 2000)."], "this_stack": {"electron_barrier_ev": 2.014, "hole_barrier_ev": 3.006, "r2scan_gap_at_one_k_point_ev": 1.174}, "mean_of_all_stacks": {"electron_barrier_ev": 2.164, "hole_barrier_ev": 2.856, "percent_with_a_gap": 90.0}, "partly_crystallised": false, "strongest_bragg_peak_of_the_cations": 0.435, "mean_atom_of_the_channel_faces": {"bonds_to_insulator_anions": 2.062, "bonds_to_insulator_cations": 0.0, "bonds_along_the_face": 0.0, "share_with_under_four_bonds": 0.0}, "largest_force_left_ev_angstrom": 0.13, "quench_ps": 13.8, "structure_from_learned_potential": {"lattice_angstrom": [[11.229, 0.0, 0.0], [0.0, 11.229, 0.0], [0.0, 0.0, 31.622]], "sites_fractional": [["Ge", 0.041, 0.001, 0.4484], ["Ge", 0.2425, 0.2454, 0.4445], ["Ge", 0.9871, 0.4772, 0.4449], ["Ge", 0.2733, 0.7638, 0.4349], ["Ge", 0.4782, 0.9795, 0.4409], ["Ge", 0.7609, 0.2726, 0.4492], ["Ge", 0.5196, 0.5166, 0.4437], ["Ge", 0.7325, 0.7259, 0.4411], ["Ge", 0.3732, 0.1255, 0.3984], ["Ge", 0.3833, 0.6189, 0.3957], ["Ge", 0.8736, 0.1138, 0.4085], ["Ge", 0.8728, 0.6142, 0.3982], ["Si", 0.1279, 0.3766, 0.3994], ["Si", 0.1327, 0.877, 0.3949], ["Si", 0.6313, 0.3783, 0.3997], ["Si", 0.6258, 0.8732, 0.3994], ["Si", 0.2507, 0.0032, 0.3536], ["Si", 0.2487, 0.4984, 0.3555], ["Si", 0.7505, 0.9994, 0.3584], ["Si", 0.7487, 0.4965, 0.3542], ["Ge", 0.9972, 0.2451, 0.3589], ["Ge", 0.9996, 0.7487, 0.3562], ["Ge", 0.5038, 0.2529, 0.3567], ["Ge", 0.5045, 0.7523, 0.354], ["Ge", 0.1264, 0.1236, 0.3107], ["Ge", 0.3736, 0.3764, 0.3107], ["Ge", 0.1264, 0.6236, 0.3107], ["Ge", 0.3736, 0.8764, 0.3107], ["Ge", 0.6264, 0.1236, 0.3107], ["Ge", 0.8736, 0.3764, 0.3107], ["Ge", 0.6264, 0.6236, 0.3107], ["Ge", 0.8736, 0.8764, 0.3107], ["Ge", 0.0014, 0.9986, 0.2653], ["Ge", 0.2486, 0.2514, 0.2653], ["Ge", 0.0014, 0.4986, 0.2653], ["Ge", 0.2486, 0.7514, 0.2653], ["Ge", 0.5014, 0.9986, 0.2653], ["Ge", 0.7486, 0.2514, 0.2653], ["Ge", 0.5014, 0.4986, 0.2653], ["Ge", 0.7486, 0.7514, 0.2653], ["Ge", 0.3736, 0.1236, 0.221], ["Ge", 0.3736, 0.6236, 0.221], ["Ge", 0.8736, 0.1236, 0.221], ["Ge", 0.8736, 0.6236, 0.221], ["Si", 0.1264, 0.3764, 0.2209], ["Si", 0.1264, 0.8764, 0.2209], ["Si", 0.6264, 0.3764, 0.2209], ["Si", 0.6264, 0.8764, 0.2209], ["Si", 0.2486, 0.9986, 0.1776], ["Si", 0.2486, 0.4986, 0.1776], ["Si", 0.7486, 0.9986, 0.1776], ["Si", 0.7486, 0.4986, 0.1776], ["Ge", 0.0014, 0.2514, 0.1775], ["Ge", 0.0014, 0.7514, 0.1775], ["Ge", 0.5014, 0.2514, 0.1775], ["Ge", 0.5014, 0.7514, 0.1775], ["Ge", 0.1264, 0.1236, 0.1332], ["Ge", 0.3736, 0.3764, 0.1332], ["Ge", 0.1264, 0.6236, 0.1332], ["Ge", 0.3736, 0.8764, 0.1332], ["Ge", 0.6264, 0.1236, 0.1332], ["Ge", 0.8736, 0.3764, 0.1332], ["Ge", 0.6264, 0.6236, 0.1332], ["Ge", 0.8736, 0.8764, 0.1332], ["Ge", 0.0021, 0.9983, 0.087], ["Ge", 0.2478, 0.2575, 0.0864], ["Ge", 0.0004, 0.4998, 0.0848], ["Ge", 0.2512, 0.7524, 0.0841], ["Ge", 0.5013, 0.0004, 0.0861], ["Ge", 0.7463, 0.2553, 0.0842], ["Ge", 0.4965, 0.5081, 0.0868], ["Ge", 0.7526, 0.7465, 0.0881], ["Ge", 0.3687, 0.1282, 0.0405], ["Ge", 0.3638, 0.6172, 0.0368], ["Ge", 0.8738, 0.1203, 0.0425], ["Ge", 0.8671, 0.6186, 0.0387], ["Si", 0.1355, 0.3896, 0.0396], ["Si", 0.1271, 0.8819, 0.0392], ["Si", 0.6251, 0.3943, 0.0401], ["Si", 0.6388, 0.8783, 0.0455], ["Si", 0.2242, 0.0273, 0.9942], ["Si", 0.2433, 0.4795, 0.979], ["Si", 0.7731, 0.9771, 0.9988], ["Si", 0.7212, 0.5269, 0.9896], ["Ge", 0.0201, 0.2366, 0.0027], ["Ge", 0.9793, 0.7665, 0.9971], ["Ge", 0.475, 0.2893, 0.9987], ["Ge", 0.5226, 0.7457, 0.0017], ["O", 0.2125, 0.1493, 0.8845], ["O", 0.2244, 0.1945, 0.5993], ["O", 0.6457, 0.1894, 0.7925], ["O", 0.5722, 0.796, 0.5784], ["Y", 0.0766, 0.416, 0.8205], ["O", 0.8835, 0.0683, 0.771], ["Y", 0.5184, 0.3156, 0.5369], ["O", 0.764, 0.4702, 0.9441], ["O", 0.9476, 0.3303, 0.8697], ["O", 0.9629, 0.2814, 0.9529], ["Ta", 0.0249, 0.1456, 0.7533], ["O", 0.0951, 0.961, 0.5945], ["O", 0.1624, 0.4262, 0.9388], ["O", 0.5098, 0.2123, 0.6706], ["Y", 0.7688, 0.8597, 0.7991], ["Y", 0.0405, 0.5484, 0.6265], ["Y", 0.5736, 0.1307, 0.733], ["O", 0.8819, 0.5128, 0.6673], ["Y", 0.2872, 0.9227, 0.8839], ["O", 0.6985, 0.2672, 0.5003], ["O", 0.8729, 0.882, 0.9826], ["O", 0.6308, 0.6368, 0.976], ["Ta", 0.242, 0.3602, 0.6102], ["O", 0.5293, 0.5597, 0.7943], ["O", 0.9789, 0.9709, 0.9012], ["Y", 0.3921, 0.0958, 0.6414], ["O", 0.4557, 0.0444, 0.8843], ["Y", 0.2432, 0.6008, 0.8907], ["O", 0.2329, 0.9501, 0.8193], ["O", 0.8299, 0.783, 0.5827], ["O", 0.0049, 0.7047, 0.9453], ["O", 0.6657, 0.3563, 0.578], ["Y", 0.3881, 0.4301, 0.8078], ["O", 0.7423, 0.5894, 0.7495], ["O", 0.4901, 0.1633, 0.5804], ["O", 0.9459, 0.8042, 0.833], ["O", 0.6268, 0.6214, 0.4629], ["O", 0.6985, 0.0214, 0.577], ["O", 0.017, 0.3102, 0.7392], ["O", 0.4343, 0.0893, 0.7936], ["O", 0.1326, 0.133, 0.4584], ["Y", 0.8551, 0.3207, 0.5489], ["Y", 0.3088, 0.9352, 0.7564], ["O", 0.6623, 0.9849, 0.8366], ["O", 0.4571, 0.2856, 0.8535], ["Y", 0.511, 0.0305, 0.9486], ["O", 0.6819, 0.3698, 0.6675], ["O", 0.7149, 0.4231, 0.8329], ["O", 0.8019, 0.7647, 0.8997], ["O", 0.6846, 0.2025, 0.8728], ["Ta", 0.5634, 0.1147, 0.8396], ["O", 0.3036, 0.9831, 0.9545], ["Y", 0.9246, 0.636, 0.7242], ["O", 0.3156, 0.6699, 0.5521], ["O", 0.2421, 0.3351, 0.7775], ["O", 0.8556, 0.2542, 0.6186], ["O", 0.8209, 0.7644, 0.4837], ["Y", 0.2544, 0.5144, 0.5188], ["Y", 0.606, 0.714, 0.903], ["O", 0.0346, 0.5705, 0.7794], ["O", 0.8767, 0.5095, 0.5732], ["O", 0.7357, 0.1399, 0.6902], ["O", 0.8838, 0.3685, 0.4675], ["Y", 0.2067, 0.8219, 0.5341], ["Y", 0.0124, 0.1435, 0.6204], ["Ta", 0.6933, 0.878, 0.6072], ["Y", 0.6643, 0.1892, 0.6253], ["Ta", 0.9803, 0.8447, 0.6093], ["O", 0.7957, 0.3482, 0.7586], ["O", 0.4173, 0.7766, 0.8688], ["Ta", 0.9608, 0.808, 0.8936], ["O", 0.3733, 0.7569, 0.6701], ["O", 0.0104, 0.7484, 0.655], ["O", 0.3396, 0.5311, 0.7225], ["O", 0.3704, 0.8715, 0.4611], ["O", 0.3132, 0.9781, 0.5498], ["Ta", 0.6757, 0.4586, 0.7756], ["O", 0.1417, 0.4517, 0.573], ["O", 0.2753, 0.6091, 0.9596], ["O", 0.0475, 0.1956, 0.8138], ["O", 0.4531, 0.7982, 0.7655], ["O", 0.2539, 0.5743, 0.6385], ["Ta", 0.4692, 0.7082, 0.8149], ["Y", 0.6206, 0.3804, 0.8942], ["Y", 0.4961, 0.4103, 0.6836], ["O", 0.6609, 0.9455, 0.7405], ["O", 0.2519, 0.4126, 0.8591], ["O", 0.2032, 0.7669, 0.74], ["Y", 0.967, 0.4649, 0.9204], ["O", 0.1826, 0.0897, 0.7493], ["Y", 0.8308, 0.9692, 0.7034], ["O", 0.4187, 0.0068, 0.7053], ["O", 0.2083, 0.6931, 0.4783], ["O", 0.0774, 0.9467, 0.4995], ["O", 0.5138, 0.8282, 0.9526], ["Y", 0.2539, 0.1573, 0.8149], ["O", 0.2711, 0.2805, 0.4986], ["O", 0.5084, 0.243, 0.9446], ["O", 0.518, 0.5424, 0.888], ["O", 0.629, 0.7428, 0.831], ["O", 0.5472, 0.5586, 0.6403], ["O", 0.3561, 0.3819, 0.9749], ["O", 0.3179, 0.3358, 0.6646], ["Y", 0.3242, 0.2937, 0.9074], ["O", 0.1067, 0.5676, 0.6975], ["Y", 0.7263, 0.5037, 0.6228], ["O", 0.6971, 0.0372, 0.962], ["Y", 0.1706, 0.1177, 0.5321], ["O", 0.3068, 0.6241, 0.8189], ["Y", 0.8139, 0.2399, 0.8201], ["O", 0.1253, 0.1261, 0.9761], ["O", 0.4469, 0.4607, 0.4889], ["O", 0.9852, 0.1165, 0.6936], ["Y", 0.4168, 0.6616, 0.6086], ["Y", 0.5055, 0.9899, 0.5487], ["O", 0.3733, 0.4122, 0.5753], ["O", 0.0035, 0.1929, 0.5526], ["O", 0.7129, 0.8216, 0.6641], ["O", 0.8797, 0.9698, 0.6315], ["Ta", 0.2572, 0.6542, 0.6975], ["Y", 0.5409, 0.8508, 0.6973], ["O", 0.5441, 0.9657, 0.6344], ["Y", 0.182, 0.3879, 0.7127], ["O", 0.0575, 0.5608, 0.8688], ["Y", 0.1142, 0.7268, 0.8079], ["O", 0.5424, 0.3734, 0.7498], ["O", 0.0543, 0.7284, 0.5685], ["O", 0.0896, 0.3535, 0.6472], ["O", 0.1481, 0.7784, 0.8793], ["O", 0.0385, 0.5327, 0.4935], ["Y", 0.0257, 0.1598, 0.9019], ["O", 0.8883, 0.8161, 0.7437], ["Y", 0.8551, 0.3109, 0.6905], ["Y", 0.9116, 0.6561, 0.5295], ["O", 0.5313, 0.0517, 0.4857]]}, "structure_after_r2scan": {"lattice_angstrom": [[11.229, 0.0, 0.0], [0.0, 11.229, 0.0], [0.0, 0.0, 31.622]], "sites_fractional": [["Ge", 0.04, 0.0046, 0.4483], ["Ge", 0.2395, 0.2437, 0.446], ["Ge", 0.9832, 0.4772, 0.4457], ["Ge", 0.2739, 0.7655, 0.4363], ["Ge", 0.4749, 0.9825, 0.4425], ["Ge", 0.759, 0.2744, 0.449], ["Ge", 0.5162, 0.5161, 0.4448], ["Ge", 0.7275, 0.7249, 0.4427], ["Ge", 0.3705, 0.1257, 0.3991], ["Ge", 0.3819, 0.6201, 0.3967], ["Ge", 0.8714, 0.1147, 0.4094], ["Ge", 0.8699, 0.6162, 0.3993], ["Si", 0.1277, 0.3782, 0.4009], ["Si", 0.1327, 0.878, 0.3962], ["Si", 0.6289, 0.3791, 0.4003], ["Si", 0.6234, 0.8746, 0.4015], ["Si", 0.2499, 0.0027, 0.3535], ["Si", 0.2488, 0.4991, 0.3556], ["Si", 0.7493, 0.9985, 0.3585], ["Si", 0.7482, 0.4968, 0.3543], ["Ge", 0.998, 0.2453, 0.3593], ["Ge", 0.9998, 0.7491, 0.3563], ["Ge", 0.5029, 0.2524, 0.3565], ["Ge", 0.5046, 0.7528, 0.3545], ["Ge", 0.1264, 0.1236, 0.3107], ["Ge", 0.3736, 0.3764, 0.3107], ["Ge", 0.1264, 0.6236, 0.3107], ["Ge", 0.3736, 0.8764, 0.3107], ["Ge", 0.6264, 0.1236, 0.3107], ["Ge", 0.8736, 0.3764, 0.3107], ["Ge", 0.6264, 0.6236, 0.3107], ["Ge", 0.8736, 0.8764, 0.3107], ["Ge", 0.0014, 0.9986, 0.2653], ["Ge", 0.2486, 0.2514, 0.2653], ["Ge", 0.0014, 0.4986, 0.2653], ["Ge", 0.2486, 0.7514, 0.2653], ["Ge", 0.5014, 0.9986, 0.2653], ["Ge", 0.7486, 0.2514, 0.2653], ["Ge", 0.5014, 0.4986, 0.2653], ["Ge", 0.7486, 0.7514, 0.2653], ["Ge", 0.3736, 0.1236, 0.221], ["Ge", 0.3736, 0.6236, 0.221], ["Ge", 0.8736, 0.1236, 0.221], ["Ge", 0.8736, 0.6236, 0.221], ["Si", 0.1264, 0.3764, 0.2209], ["Si", 0.1264, 0.8764, 0.2209], ["Si", 0.6264, 0.3764, 0.2209], ["Si", 0.6264, 0.8764, 0.2209], ["Si", 0.2486, 0.9986, 0.1776], ["Si", 0.2486, 0.4986, 0.1776], ["Si", 0.7486, 0.9986, 0.1776], ["Si", 0.7486, 0.4986, 0.1776], ["Ge", 0.0014, 0.2514, 0.1775], ["Ge", 0.0014, 0.7514, 0.1775], ["Ge", 0.5014, 0.2514, 0.1775], ["Ge", 0.5014, 0.7514, 0.1775], ["Ge", 0.1264, 0.1236, 0.1332], ["Ge", 0.3736, 0.3764, 0.1332], ["Ge", 0.1264, 0.6236, 0.1332], ["Ge", 0.3736, 0.8764, 0.1332], ["Ge", 0.6264, 0.1236, 0.1332], ["Ge", 0.8736, 0.3764, 0.1332], ["Ge", 0.6264, 0.6236, 0.1332], ["Ge", 0.8736, 0.8764, 0.1332], ["Ge", 0.0012, 0.9982, 0.0871], ["Ge", 0.2458, 0.2572, 0.0866], ["Ge", 0.9994, 0.4981, 0.0858], ["Ge", 0.2507, 0.75, 0.0851], ["Ge", 0.5011, 0.0002, 0.0877], ["Ge", 0.7464, 0.2528, 0.0851], ["Ge", 0.4956, 0.5067, 0.0874], ["Ge", 0.7523, 0.7454, 0.0893], ["Ge", 0.3686, 0.1236, 0.0424], ["Ge", 0.3593, 0.6114, 0.0381], ["Ge", 0.8701, 0.1181, 0.0422], ["Ge", 0.8644, 0.6152, 0.04], ["Si", 0.1282, 0.3853, 0.0393], ["Si", 0.1251, 0.8768, 0.0402], ["Si", 0.6188, 0.3853, 0.0412], ["Si", 0.6334, 0.8743, 0.0479], ["Si", 0.2272, 0.0217, 0.9975], ["Si", 0.239, 0.4802, 0.9818], ["Si", 0.7635, 0.9739, 0.0015], ["Si", 0.715, 0.5198, 0.9937], ["Ge", 0.0191, 0.228, 0.0012], ["Ge", 0.9718, 0.766, 0.9989], ["Ge", 0.4657, 0.2825, 0.9988], ["Ge", 0.5177, 0.7395, 0.0053], ["O", 0.195, 0.1361, 0.8857], ["O", 0.214, 0.1935, 0.6015], ["O", 0.6145, 0.1913, 0.7894], ["O", 0.5611, 0.7859, 0.58], ["Y", 0.0544, 0.4151, 0.8212], ["O", 0.8621, 0.0821, 0.7711], ["Y", 0.5067, 0.304, 0.5344], ["O", 0.7573, 0.4585, 0.9487], ["O", 0.9165, 0.3251, 0.8679], ["O", 0.965, 0.2608, 0.9493], ["Ta", 0.0099, 0.1471, 0.7554], ["O", 0.0828, 0.9608, 0.5964], ["O", 0.1521, 0.4281, 0.9419], ["O", 0.4916, 0.2035, 0.6707], ["Y", 0.7395, 0.8257, 0.7969], ["Y", 0.0208, 0.5389, 0.6272], ["Y", 0.5546, 0.1128, 0.7306], ["O", 0.8591, 0.51, 0.6692], ["Y", 0.2627, 0.9153, 0.886], ["O", 0.693, 0.2644, 0.4996], ["O", 0.8639, 0.8797, 0.9852], ["O", 0.6231, 0.6275, 0.9805], ["Ta", 0.2316, 0.3624, 0.6115], ["O", 0.5022, 0.5612, 0.8018], ["O", 0.9522, 0.9626, 0.9014], ["Y", 0.3762, 0.0858, 0.6388], ["O", 0.4427, 0.0223, 0.8813], ["Y", 0.2159, 0.5981, 0.8934], ["O", 0.2179, 0.933, 0.8197], ["O", 0.8197, 0.7747, 0.5847], ["O", 0.9939, 0.7053, 0.9471], ["O", 0.6509, 0.349, 0.5774], ["Y", 0.3654, 0.4242, 0.8101], ["O", 0.7232, 0.6202, 0.763], ["O", 0.4802, 0.1547, 0.5805], ["O", 0.9157, 0.7912, 0.8347], ["O", 0.6226, 0.6202, 0.4652], ["O", 0.6873, 0.0134, 0.5782], ["O", 0.9966, 0.3122, 0.744], ["O", 0.4161, 0.069, 0.7905], ["O", 0.1239, 0.1391, 0.4608], ["Y", 0.843, 0.3146, 0.5495], ["Y", 0.2892, 0.9289, 0.7548], ["O", 0.6483, 0.9775, 0.8292], ["O", 0.4101, 0.2575, 0.8489], ["Y", 0.5037, 0.0187, 0.9455], ["O", 0.6639, 0.3614, 0.6665], ["O", 0.6837, 0.418, 0.835], ["O", 0.779, 0.7487, 0.9042], ["O", 0.6558, 0.1916, 0.8701], ["Ta", 0.5414, 0.0984, 0.8358], ["O", 0.3006, 0.9774, 0.9562], ["Y", 0.9057, 0.6305, 0.7267], ["O", 0.299, 0.6633, 0.5542], ["O", 0.2232, 0.3308, 0.7787], ["O", 0.8413, 0.25, 0.6197], ["O", 0.8113, 0.763, 0.4867], ["Y", 0.2438, 0.5112, 0.5186], ["Y", 0.5822, 0.6936, 0.9066], ["O", 0.0138, 0.571, 0.7814], ["O", 0.8642, 0.5036, 0.5746], ["O", 0.72, 0.1345, 0.6911], ["O", 0.8789, 0.3706, 0.4692], ["Y", 0.1968, 0.8192, 0.5346], ["Y", 0.0028, 0.1446, 0.622], ["Ta", 0.6828, 0.8694, 0.6082], ["Y", 0.6487, 0.1836, 0.6252], ["Ta", 0.9712, 0.8409, 0.61], ["O", 0.7737, 0.3698, 0.7588], ["O", 0.3843, 0.7573, 0.8755], ["Ta", 0.9348, 0.7992, 0.895], ["O", 0.3511, 0.7488, 0.6693], ["O", 0.0108, 0.7428, 0.6544], ["O", 0.3159, 0.53, 0.7237], ["O", 0.3698, 0.8726, 0.4638], ["O", 0.3041, 0.9721, 0.5552], ["Ta", 0.6539, 0.4742, 0.78], ["O", 0.1293, 0.4474, 0.5735], ["O", 0.2698, 0.6076, 0.96], ["O", 0.0376, 0.1858, 0.8173], ["O", 0.4334, 0.7943, 0.7674], ["O", 0.2369, 0.5577, 0.6392], ["Ta", 0.4359, 0.7087, 0.8182], ["Y", 0.6183, 0.3652, 0.9012], ["Y", 0.4802, 0.4037, 0.6841], ["O", 0.6439, 0.9321, 0.7389], ["O", 0.2285, 0.41, 0.8614], ["O", 0.1814, 0.7619, 0.7398], ["Y", 0.9537, 0.4483, 0.9222], ["O", 0.1661, 0.0852, 0.7515], ["Y", 0.817, 0.9652, 0.7047], ["O", 0.3995, 0.9945, 0.7029], ["O", 0.2072, 0.6931, 0.4792], ["O", 0.0747, 0.9487, 0.4997], ["O", 0.5081, 0.8192, 0.9558], ["Y", 0.2456, 0.1512, 0.8162], ["O", 0.2724, 0.2754, 0.5004], ["O", 0.4942, 0.2329, 0.9446], ["O", 0.5064, 0.5133, 0.8973], ["O", 0.5944, 0.7409, 0.8379], ["O", 0.5337, 0.557, 0.6439], ["O", 0.3454, 0.3745, 0.977], ["O", 0.3009, 0.3318, 0.6669], ["Y", 0.3017, 0.2888, 0.9087], ["O", 0.0842, 0.5592, 0.6986], ["Y", 0.7086, 0.4966, 0.6224], ["O", 0.6853, 0.0348, 0.9653], ["Y", 0.1626, 0.1164, 0.5341], ["O", 0.278, 0.6216, 0.8203], ["Y", 0.782, 0.2397, 0.816], ["O", 0.133, 0.1238, 0.9815], ["O", 0.4414, 0.4588, 0.4899], ["O", 0.9726, 0.1192, 0.6953], ["Y", 0.4021, 0.6526, 0.6093], ["Y", 0.4962, 0.9801, 0.5492], ["O", 0.3648, 0.4068, 0.5771], ["O", 0.995, 0.1913, 0.5543], ["O", 0.6997, 0.813, 0.6651], ["O", 0.8673, 0.9611, 0.6339], ["Ta", 0.233, 0.6493, 0.6972], ["Y", 0.5229, 0.8386, 0.6956], ["O", 0.5328, 0.958, 0.6351], ["Y", 0.1642, 0.3837, 0.7137], ["O", 0.0313, 0.5508, 0.8719], ["Y", 0.0916, 0.7334, 0.8081], ["O", 0.5266, 0.3951, 0.7506], ["O", 0.042, 0.729, 0.5673], ["O", 0.0725, 0.3485, 0.6482], ["O", 0.1203, 0.7744, 0.8795], ["O", 0.0348, 0.5323, 0.4947], ["Y", 0.0028, 0.149, 0.8921], ["O", 0.8806, 0.8142, 0.745], ["Y", 0.8356, 0.3064, 0.6917], ["Y", 0.9013, 0.6498, 0.53], ["O", 0.5177, 0.0586, 0.4884]]}, "definitions": "The barrier for holes is the channel's valence edge less the insulator's, and that for electrons is the insulator's conduction edge less the channel's. By our own rule, the glass's valence edge passes over one filled level for every 20 anions, which in oxides usually puts it 0.2 to 0.7 eV under the highest, and with nitrogen can put it further. Its conduction edge passes over up to as many empty levels that are spread over fewer than ten atoms.", "run_times": ["r²SCAN and HSE06 on the channel's crystal in our DFT code (8 atoms): 227 s on 16 vCPUs (AMD EPYC).", "melt, quench and vibrations of the glass with PET-MAD, 6 runs (97 atoms): 1,615 to 3,636 s each on 4 vCPUs (AMD EPYC).", "r²SCAN relaxation of the glass in our DFT code, 6 runs (97 atoms): 122 to 611 s each on 16 vCPUs (AMD EPYC, Intel Xeon).", "levels of the glass in our DFT code, once with HSE06 and twice with dielectric-dependent PBE0, 6 runs (97 atoms): 213 to 469 s each on 16 vCPUs (AMD EPYC, Intel Xeon).", "melt and quench of the insulator on the channel with PET-MAD, 10 runs (223 atoms): 535 to 1,712 s each on 16 vCPUs (AMD EPYC, Intel Xeon).", "r²SCAN relaxation of the stack in our DFT code, 10 runs (223 atoms): 202 to 506 s each on 16 vCPUs (AMD EPYC, Intel Xeon)."]}